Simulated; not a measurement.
{"formula": "Ca5As4P4", "space_group": "C2/m", "property": "refractive index and optical absorption", "method": {"name": "r²SCAN by independent particles, moved to HSE06's gap, without excitons, local fields, phonons or spin–orbit coupling", "program": "dft", "known_error": "In our tests on 54 crystals with direct gaps over 1.2 eV, it missed the refractive index measured below the gap by 3% on average, while Abbe numbers were about a quarter too high, and absorption near the edge was often only half the measured."}, "notes": ["Local fields, which are strong in a molecule or a molecular ion, would lower the index most along its bonds, and can halve the birefringence.", "The onsets share the error of HSE06's gap. In our tests on 150 semiconductors to which it gave 1 to 4 eV, HSE06 missed the measured gap by 0.3 eV on average, and was up to about 1 eV too narrow in ionic ones.", "Coordinates of k are in the reciprocal axes of the conventional cell.", "The remaining notes are on the crystal's structure and ground state.", "The gap in r²SCAN is typically 20 to 30% too narrow, by our tests."], "caution": "Some of these results are doubtful; see the notes after them.", "values": {"refractive_index_at_long_wavelengths": 2.97, "electronic_permittivity": 8.81, "refractive_index_at_589_nm": 3.57, "refractive_index_at_589_nm_by_polarisation": {"at 8° from c": 3.4, "nearly perpendicular to the bc plane": 3.65, "along b": 3.67}, "birefringence_at_long_wavelengths": 0.181, "birefringence_at_589_nm": 0.269, "abbe_number": null, "onset_of_direct_absorption_at_1_per_μm_eV": 2.11, "onset_above_band_gap_eV": 0.44, "onset_of_direct_absorption_at_10_per_μm_eV": 2.44, "direct_absorption_at_589_nm_per_μm": 0.97, "efficiency_of_an_ideal_solar_cell_0.5_μm_thick_by_direct_absorption_percent": 18.5}, "structure": {"cell": {"a": 7.038, "b": 12.196, "c": 7.623, "beta": 108.37}, "sites": [["Ca", "2a", 0, 0, 0], ["Ca", "4g", 0, 0.3297, 0], ["Ca", "4h", 0, 0.1619, 0.5], ["As", "8j", 0.2349, 0.3439, 0.7406], ["P", "4i", 0.279, 0, 0.7402], ["P", "4i", 0.454, 0, 0.3394]], "relaxed_in": "r²SCAN", "starting_structure": "a calculated one, made by putting other elements into a structure from the Materials Project or the Crystallography Open Database and relaxing it with the learned potential PET-OMat"}, "ground_state": {"method": "r²SCAN", "program": "dft", "energy_above_hull_meV_per_atom": 0, "magnetic_order": "none"}, "notes_on_the_results": {"notes": ["Every transition is moved up by 0.41 eV, which makes the least direct gap 1.72 eV, as in HSE06. The band gap in HSE06 is 1.68 eV, and without phonons nothing is absorbed between the two.", "The transition across r²SCAN's least direct gap, at a point near k = (0.67, 0, −0.4), is weak: its Kane energy 2|p|²/m is 0.06 eV, as a mean over polarisations. The first transition at that point whose mean Kane energy is 1 eV or more lies 0.80 eV higher.", "Direct absorption that is under 1 per μm, but can still matter in a thick piece, begins at the least direct gap of 1.72 eV.", "Some polarisation reaches 1 per μm at 1.87 eV, and at 2.40 eV all of them do, a spread of 0.53 eV. The first polarisation lies along b and the last nearly perpendicular to the ab plane, 90° apart.", "Up to 9 eV, the mean ε₂, smoothed, has peaks of 12 at 3.9 eV and 8.9 at 7.1 eV.", "Light of 589 nm lies above the direct gap, so the index there is the real part of a complex one, which we haven't tested and which can change fast with the wavelength. The mean index rises by 0.7087 from 656 to 486 nm, for an Abbe number of 3.6, which doesn't count, since the crystal absorbs at or near those wavelengths.", "Sunlight (AM1.5G) offers 23.2 mA/cm² above the band gap of 1.68 eV, of which a film 500 nm thick on a mirror, with no reflection at its front, absorbs 14.7. With only the radiative loss of a perfect absorber with that gap, a film's efficiency would be 18.5%."]}, "run_times": {"this_property": ["HSE06 single point with band energies (13 atoms, 4×4×4 k-mesh, bands at 3 k-points): 53 s on 16 vCPUs (AMD EPYC).", "r²SCAN single point with independent-particle optics, 2 runs (13 atoms, 4×4×4 k-mesh): 28 s (1 k-point for the optics, 45 empty bands) and 19 min (83 empty bands) on 4 vCPUs (AMD EPYC).", "Together these used 92 vCPU-minutes."]}}